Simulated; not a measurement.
{"formula": "Sc3NS2", "space_group": "P-3m1", "property": "Bader charges", "method": {"name": "r²SCAN, with Bader's analysis of the density", "program": "our DFT code", "known_error": "In our tests on over 100 crystals, our DFT code's and VASP's mean charges of an element differed by 0.01 e in the median, and by about 0.3 e at most, in perchlorates, where our DFT code's match a calculation with all the electrons."}, "notes": ["Sites are numbered by element in the order of the structure's list, and are given only where an element's atoms differ by 0.05 e or more.", "A Bader charge is not an oxidation state: in a salt it's usually smaller, and in an alloy it also counts how the atoms share the space.", "Our own script averages the atoms' charges, and gives any maximum of the density on a bond between two like atoms of a non-metal or metalloid to those atoms.", "Electrons between the atoms, as in an electride, count as an atom's unless the density has a maximum there."], "structure": {"cell": {"a": 3.461, "c": 8.898}, "sites": [["Sc", "1a", 0, 0, 0], ["Sc", "2d", "1/3", "2/3", 0.3698], ["N", "1b", 0, 0, 0.5], ["S", "2d", "1/3", "2/3", 0.8209]], "relaxed_in": "r²SCAN", "starting_structure": "a calculated one from the Open Quantum Materials Database"}, "values": {"mean_charges_e": {"Sc": 1.69, "N": -2.0, "S": -1.53}, "charges_of_unlike_sites_e": {"Sc1": 1.64, "Sc2": 1.71}, "mean_basin_volumes_Å3": {"Sc": 10.1, "N": 15.9, "S": 23.1}}, "ground_state": {"method": "r²SCAN", "program": "our DFT code", "energy_above_hull_meV_per_atom": 77, "magnetic_order": "none"}, "run_times": {"this_property": ["Our DFT code, r²SCAN single point with Bader charges (6 atoms, 1,125 k-points): 12 s on 4 vCPUs (AMD EPYC)."]}}